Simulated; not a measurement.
{"stack_from_the_bottom_up": "Cu(111) | Hf-terminated Hf2Si(110)", "subject": "The electrical resistance and the adhesion of a clean, sharp join of two conductors, as at the floor of a via in a chip's wiring.", "series": ["Sharp joins with Cu(111) (what changes is the other conductor, and with it the match of the lattices)", "Sharp joins with Hf-terminated Hf2Si(110) (what changes is the other conductor, and with it the match of the lattices)"], "method": {"structure": "Plane-wave PAW r²SCAN in our DFT code, at 0 K, with a smooth cutoff centred on 450 eV and no spin–orbit coupling. The slab has 106 atoms and 72 Å², with vacuum beyond it and a dipole correction. Its crystals share one plane lattice, at which each bulk was relaxed along the normal. Each lead's outer planes keep that bulk's spacing, and the upper ones move as one block. The rest was relaxed with 12 k-points in the plane and 0.2 eV of Gaussian smearing, without spin.", "search": "The learned potentials PET-MAD-XS and PET-MAD proposed forms, in 630 relaxations and short anneals. Those varied each crystal's translation and twin, and the number of each lead's atoms at its face (by whole formula units), which come from or go to its bulk. 2 of 2 independent searches ended within 0.01 J/m² of PET-MAD's lowest. r²SCAN relaxed 6 forms, and the lowest that kept both leads' crystals whole is given. The faces, their terminations and orientation, and the repeat were chosen, and not searched. The interfaces were kept sharp, so mixing and reaction weren't tried.", "resistance": "Landauer transmission at zero bias between two semi-infinite perfect crystals, from plane-wave PAW DFT in our DFT code, in r²SCAN, PBEsol, LAK (the meta-GGA of Lebeda, Aschebrock and Kümmel) and PBEsol+SOC (with spin–orbit coupling), all on one structure. The junction's potential comes from a slab of 216 atoms, with about 15 Å or more of each crystal, k-points that span 38 Å or more, a Gaussian smearing of 0.1 eV and no search for lower electronic states. Each crystal's potential comes from a bulk run of its own. The plane waves fade out smoothly around 450 eV in r²SCAN, 360 eV in PBEsol, 570 eV in LAK and 360 eV in PBEsol+SOC. The conductance per area, G, is averaged over the electrons' energies at 300 K, with the atoms at rest, and is summed over 905 inequivalent k-points in r²SCAN, which the program refined. With G₁ and G₂ the perfect crystals' ballistic conductances, the specific resistance is 1/G − (1/G₁ + 1/G₂)/2, a formula that takes the arriving electrons' directions to be randomised. 1 fΩ m² is 10⁻¹⁵ Ω m².", "adhesion": "The work of adhesion parts two materials. A bare lead is left with a perfect, pure face, for which any atoms come from or go to its bulk. Each half keeps the stack's plane lattice, and was shaken and relaxed by r²SCAN, with no search for reconstructions. The energies are single points with 26 k-points and 0.15 eV of smearing, extrapolated to none, each with a search for lower electronic states, which tries other magnetic orders in r²SCAN only. PBEsol and RPBE use r²SCAN's structures, scaled evenly to their own mean volume of the two leads."}, "checks_and_errors": {"resistance": "This method missed its lab check. On sharp joins of 27 pairs of elemental metals, the main method differed from the resistances measured in cold, mostly sputtered multilayers by a factor of 1.8 on average, with 16 too high, and several off by over threefold. A magnet counted by a quarter of the sum of its two spins' resistances. Without the 4 pairs that mix most in those samples the mean factor was 1.6. Where two pairs' measurements differ by over 75%, it ordered them rightly 83% of the time. Through a layer of h-BN it was many orders of magnitude under the one measurement, whose transferred sheet may not have been in clean contact. We found no usable measurement for a conducting liner, a residue or a compound's join. As a second code, SIESTA with TBtrans repeated 88 of our smaller junctions in PBEsol, on the same structures and by the same formula. Of those, 53 had a liner or residue, and 81 were drawn at random. It gave no result on 2 more. It hadn't finished 2 more. Our DFT code's whole resistance differed from SIESTA's by a median 1.9%, and by at most 17%.", "adhesion": "Works of adhesion missed our lab check, on 12 similar pairs, nearly all with Cu. Clean cells at 0 K differed from the measurements, most of which were made hot, by 99% of their size on average (10 too high).", "our_tests_of_these_stacks": "In 12 stacks, longer leads with refined k-points moved the resistance by under 4%, but by 9% through graphene. In eight, denser k-points moved the work by under 1%. Relaxing 4 Å more of each lead moved the work by up to 3%, and the resistance by up to 4% in six joins and by 5, 9 and 21% through three crystalline films. In 12 joins drawn at random, a search of twice the effort from another seed found a form over 0.01 J/m² lower once, by 0.02 J/m². Another orientation can change both values far more. ", "limits": "A real join is often rough, mixed or contaminated. A small repeat has no widely spaced misfit dislocations, and fixes the crystals' orientation and strain."}, "layers_in_r²SCAN": {"lower Cu": {"crystal": "fcc", "surface_cells": 13, "principal_strains_in_the_plane_percent": [0.9, -0.9], "strain_along_the_normal_percent": 0.0}, "upper Hf2Si": {"crystal": "CuAl2 type", "surface_cells": 3, "principal_strains_in_the_plane_percent": [0.9, -0.8], "strain_along_the_normal_percent": 0.0, "least_angle_between_its_closest_rows_and_those_of_the_crystal_below_deg": 11}, "atoms_added_to_the_lower_and_the_upper_lead's_perfect_face": [-7, 0]}, "resistance": {"by_method": {"r²SCAN": {"specific_resistance_fOhm_m2": 3.8, "conductance_per_fOhm_m2": 0.1671, "perfect_crystal's_ballistic_conductance_per_fOhm_m2": {"lower Cu": 1.12, "upper Hf2Si": 0.289}, "percent_of_channels_reflected": {"lower Cu": 85.0, "upper Hf2Si": 42.1}, "percent_that_must_reflect_for_want_of_a_channel_at_the_same_wavevector_of_this_cell": {"lower Cu": 74.0, "upper Hf2Si": 0.0}, "program's_estimate_of_the_k_sum's_error_in_the_conductance_percent": 0.8}, "PBEsol": {"specific_resistance_fOhm_m2": 3.64, "conductance_per_fOhm_m2": 0.1743, "perfect_crystal's_ballistic_conductance_per_fOhm_m2": {"lower Cu": 1.11, "upper Hf2Si": 0.304}, "percent_of_channels_reflected": {"lower Cu": 84.4, "upper Hf2Si": 42.6}, "percent_that_must_reflect_for_want_of_a_channel_at_the_same_wavevector_of_this_cell": {"lower Cu": 73.0, "upper Hf2Si": 0.0}, "program's_estimate_of_the_k_sum's_error_in_the_conductance_percent": 0.8}, "LAK": {"specific_resistance_fOhm_m2": 3.89, "conductance_per_fOhm_m2": 0.1624, "perfect_crystal's_ballistic_conductance_per_fOhm_m2": {"lower Cu": 1.12, "upper Hf2Si": 0.275}, "percent_of_channels_reflected": {"lower Cu": 85.4, "upper Hf2Si": 40.8}, "percent_that_must_reflect_for_want_of_a_channel_at_the_same_wavevector_of_this_cell": {"lower Cu": 75.0, "upper Hf2Si": 0.0}, "program's_estimate_of_the_k_sum's_error_in_the_conductance_percent": 0.8}, "PBEsol+SOC": {"specific_resistance_fOhm_m2": 3.66, "conductance_per_fOhm_m2": 0.1732, "perfect_crystal's_ballistic_conductance_per_fOhm_m2": {"lower Cu": 1.11, "upper Hf2Si": 0.301}, "percent_of_channels_reflected": {"lower Cu": 84.5, "upper Hf2Si": 42.5}, "percent_that_must_reflect_for_want_of_a_channel_at_the_same_wavevector_of_this_cell": {"lower Cu": 73.0, "upper Hf2Si": 0.0}, "program's_estimate_of_the_k_sum's_error_in_the_conductance_percent": 0.9}}, "range_across_methods_as_percent_of_their_mean": 6.6, "what_it_adds_to_a_via_of_10_by_10_nm_in_r²SCAN_ohm": 38.0, "specific_resistance_if_the_join_scattered_every_electron_at_random_from_r²SCAN's_leads_fOhm_m2": 2.18}, "adhesion": {"lower Cu | upper Hf2Si": {"work_of_adhesion_J_m2": {"r²SCAN": 3.11, "PBEsol": 3.28, "RPBE": 2.42}, "work_functions_of_the_parted_faces_in_r²SCAN_eV": {"lower half": 4.85, "upper half": 3.06}}}, "other_low_forms": [{"r²SCAN_energy_over_the_given_form_J_m2": 0.011, "r²SCAN_specific_resistance_fOhm_m2": 3.85}], "bonds_and_charges_in_r²SCAN": {"lower Cu | upper Hf2Si": {"spacing_of_the_two_first_layers_A": 0.61, "their_ranges_of_heights_A": [0.04, 0.01], "pairs_of_the_two_materials": {"Cu-Si": {"shortest_A": 2.33, "within_2.92_A": {"per_nm2": 16.7, "mean_A": 2.39}}, "Cu-Hf": {"shortest_A": 2.67, "within_3.32_A": {"per_nm2": 37.5, "mean_A": 2.93}}}, "atoms_at_the_interface": {"lower Cu": {"Cu": {"atoms": 6, "mean_hirshfeld_moment_muB": 0.0}}, "upper Hf2Si": {"Hf": {"atoms": 3, "mean_hirshfeld_moment_muB": 0.0}}}}, "the leads' deeper relaxed planes": {"lower Cu": {"Cu": {"atoms": 26, "mean_hirshfeld_moment_muB": 0.0}}, "upper Hf2Si": {"Hf": {"atoms": 12, "mean_hirshfeld_moment_muB": 0.01}, "Si": {"atoms": 6, "mean_hirshfeld_moment_muB": 0.0}}}}, "notes": ["r²SCAN found moments of up to 0.4 μB in the stack and 0.4 μB in the upper half, counting the slab's far faces. The other methods' single points lost them, so those moments may be an artefact of r²SCAN."], "structure": {"about": "The relaxed slab. Its first 26 atoms and its next 21 are perfect crystal, which the lower and the upper lead continue.", "cell_A": [[9.0766, 0.0, 0.0], [-4.6579, 7.9272, 0.0], [0.0, 0.0, 35.0]], "atoms_A": [["Cu", 4.909, 4.05, 8.565], ["Cu", 4.174, 6.489, 8.565], ["Cu", 8.097, 1.001, 8.565], ["Cu", -1.715, 3.44, 8.565], ["Cu", -2.45, 5.879, 8.565], ["Cu", 1.473, 0.391, 8.565], ["Cu", 0.738, 2.831, 8.565], ["Cu", 0.003, 5.27, 8.565], ["Cu", -0.732, 7.709, 8.565], ["Cu", 3.191, 2.221, 8.565], ["Cu", 2.456, 4.66, 8.565], ["Cu", 1.721, 7.099, 8.565], ["Cu", 5.644, 1.611, 8.565], ["Cu", 3.867, 5.063, 6.5], ["Cu", 3.132, 7.502, 6.5], ["Cu", 7.055, 2.014, 6.5], ["Cu", 6.32, 4.453, 6.5], ["Cu", -3.491, 6.892, 6.5], ["Cu", 0.431, 1.404, 6.5], ["Cu", -0.304, 3.843, 6.5], ["Cu", -1.039, 6.282, 6.5], ["Cu", 2.884, 0.794, 6.5], ["Cu", 2.149, 3.233, 6.5], ["Cu", 1.414, 5.672, 6.5], ["Cu", 5.337, 0.184, 6.5], ["Cu", 4.602, 2.624, 6.5], ["Hf", 2.419, 4.668, 21.827], ["Hf", -2.16, 7.31, 21.827], ["Hf", 6.997, 2.025, 21.827], ["Hf", 5.401, 4.742, 23.278], ["Hf", 0.822, 7.384, 23.278], ["Hf", 0.902, 2.099, 23.278], ["Hf", -0.564, 4.594, 23.278], ["Hf", 3.935, 7.236, 23.278], ["Hf", 4.015, 1.952, 23.278], ["Hf", 2.419, 4.668, 24.728], ["Hf", -2.16, 7.31, 24.728], ["Hf", 6.997, 2.025, 24.728], ["Si", -2.12, 4.668, 25.596], ["Si", 2.379, 7.31, 25.596], ["Si", 2.458, 2.025, 25.596], ["Si", 4.708, 3.347, 25.596], ["Si", 0.13, 5.989, 25.596], ["Si", 0.209, 0.704, 25.596], ["Hf", 4.668, 5.989, 26.464], ["Hf", 4.748, 0.704, 26.464], ["Hf", 0.169, 3.347, 26.464], ["Cu", 7.002, 2.018, 12.594], ["Cu", -2.549, 4.452, 12.697], ["Cu", -3.484, 6.8, 12.745], ["Cu", 0.266, 1.176, 12.715], ["Cu", -0.228, 3.606, 12.589], ["Cu", -1.025, 6.379, 12.777], ["Cu", 2.741, 0.824, 12.754], ["Cu", 2.185, 3.221, 12.752], ["Cu", 1.279, 5.592, 12.762], ["Cu", 5.158, 0.432, 12.59], ["Cu", 4.652, 2.875, 12.702], ["Cu", 3.754, 5.177, 12.734], ["Cu", 2.807, 7.506, 12.673], ["Cu", 5.972, 3.063, 10.597], ["Cu", 5.245, 5.447, 10.65], ["Cu", -4.608, 7.849, 10.633], ["Cu", -0.658, 2.379, 10.564], ["Cu", -1.339, 4.876, 10.624], ["Cu", -2.13, 7.305, 10.658], ["Cu", 1.749, 1.81, 10.658], ["Cu", 1.074, 4.251, 10.611], ["Cu", 0.328, 6.72, 10.646], ["Cu", 4.186, 1.273, 10.589], ["Cu", 3.496, 3.667, 10.636], ["Cu", 2.751, 6.073, 10.625], ["Cu", 6.666, 0.6, 10.572], ["Hf", 6.998, 2.028, 15.265], ["Hf", 2.41, 4.702, 15.259], ["Hf", -2.153, 7.282, 15.264], ["Si", 2.459, 2.029, 16.35], ["Si", -2.137, 4.657, 16.37], ["Si", 2.395, 7.325, 16.372], ["Si", 0.221, 0.732, 16.339], ["Si", 4.695, 3.322, 16.339], ["Si", 0.129, 5.99, 16.451], ["Hf", 0.165, 3.357, 17.199], ["Hf", 4.668, 5.991, 17.204], ["Hf", 4.752, 0.698, 17.198], ["Hf", 3.158, 3.411, 18.633], ["Hf", -1.442, 6.062, 18.655], ["Hf", 7.74, 0.782, 18.635], ["Hf", 6.254, 3.272, 18.634], ["Hf", 1.701, 5.919, 18.655], ["Hf", 1.76, 0.643, 18.632], ["Hf", 0.168, 3.349, 20.114], ["Hf", 4.668, 5.99, 20.115], ["Hf", 4.75, 0.704, 20.114], ["Si", 4.706, 3.346, 20.963], ["Si", 0.129, 5.99, 20.964], ["Si", 0.211, 0.706, 20.963], ["Si", 2.459, 2.026, 20.962], ["Si", -2.122, 4.664, 20.965], ["Si", 2.382, 7.315, 20.965], ["Cu", 0.789, 7.283, 14.633], ["Cu", 0.802, 2.433, 14.671], ["Cu", 5.253, 4.89, 14.662], ["Cu", -0.524, 4.693, 14.631], ["Cu", 4.07, 7.097, 14.654], ["Cu", 4.119, 1.624, 14.668]]}, "run_times": ["r²SCAN relaxation of a bulk crystal, in our DFT code (1 atoms): 5 s on 8 vCPUs (AMD EPYC).", "r²SCAN relaxation of a bulk crystal, in our DFT code (6 atoms): 24 s on 16 vCPUs (Intel Xeon).", "r²SCAN relaxation of the bulk crystals on their common plane lattice, in our DFT code (6 atoms): 318 s on 16 vCPUs (Intel Xeon).", "search for the stack's forms with the learned potentials PET-MAD-XS and PET-MAD, 2 runs (106 atoms): 822 to 1,190 s each on 16 vCPUs (AMD EPYC).", "r²SCAN relaxation of the stack, in our DFT code, 6 runs (105 to 108 atoms): 258 to 2,714 s each on 16 vCPUs (AMD EPYC, Intel Xeon).", "r²SCAN single point of a strained bulk crystal, in our DFT code (1 atoms): 55 s on 16 vCPUs (AMD EPYC).", "r²SCAN single point, in our DFT code, in which at least one calculation stopped for want of memory, 2 runs: 883 to 884 s each on 16 vCPUs (Intel Xeon).", "r²SCAN single point, in our DFT code (106 atoms): 117 s on one H100.", "r²SCAN single point, in our DFT code (106 atoms): 2,451 s on 32 vCPUs (Intel Xeon).", "r²SCAN relaxation of one of the parted halves, in our DFT code, 2 runs (48 to 65 atoms): 80 to 147 s each on 16 vCPUs (Intel Xeon).", "r²SCAN single point, in our DFT code, 2 runs (48 to 65 atoms): 935 to 3,582 s each on 16 vCPUs (Intel Xeon, Intel Xeon 6975P-C).", "PBEsol relaxation of a bulk crystal, in our DFT code (1 atoms): 5 s on 8 vCPUs (AMD EPYC).", "PBEsol relaxation of a bulk crystal, in our DFT code (6 atoms): 25 s on 16 vCPUs (Intel Xeon).", "PBEsol single point, in our DFT code, 2 runs (48 to 65 atoms): 196 to 482 s each on 16 vCPUs (AMD EPYC 9R45, Intel Xeon).", "RPBE relaxation of a bulk crystal, in our DFT code (1 atoms): 5 s on 8 vCPUs (AMD EPYC).", "RPBE relaxation of a bulk crystal, in our DFT code (6 atoms): 29 s on 16 vCPUs (Intel Xeon).", "RPBE single point, in our DFT code, 2 runs (48 to 65 atoms): 267 to 337 s each on 16 vCPUs (AMD EPYC).", "PBEsol single point, in our DFT code (106 atoms): 30 s on one H100.", "RPBE single point, in our DFT code (106 atoms): 52 s on one H100.", "PBEsol single point of a strained bulk crystal, in our DFT code (1 atoms): 40 s on 16 vCPUs (AMD EPYC).", "RPBE single point of a strained bulk crystal, in our DFT code (1 atoms): 53 s on 16 vCPUs (Intel Xeon 6975P-C).", "r²SCAN transmission in our DFT code, 2 runs (216 atoms): 2,955 to 3,039 s each on 32 vCPUs (AMD EPYC 9755).", "r²SCAN transmission in our DFT code, 2 runs (216 atoms): 563 to 584 s each on one H100.", "PBEsol transmission in our DFT code (216 atoms): 1,555 s on 32 vCPUs (AMD EPYC).", "PBEsol transmission in our DFT code (216 atoms): 516 s on one H100.", "LAK transmission in our DFT code, in which at least one calculation stopped for want of memory (216 atoms): 1,634 s on 32 vCPUs (AMD EPYC 9755).", "LAK transmission in our DFT code (216 atoms): 3,183 s on 32 vCPUs (Intel Xeon).", "LAK transmission in our DFT code (216 atoms): 909 s on one H100.", "PBEsol+SOC transmission in our DFT code, 2 runs (216 atoms): 511 to 2,900 s each on one H100."]}